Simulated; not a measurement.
{"formula": "Ba3HfF10", "space_group": "Cmcm", "property": "point defect", "of": {"defect": "O on F's site", "site": ["F", "8g", 0.1621, 0.5961, 0.25]}, "method": {"name": "r²SCAN supercell at one k-point, searched from several starting structures in PBEsol, relaxed in VASP, given its energies by single points in our DFT code, corrected for its size, and set against HSE06's band edges", "program": "VASP 6.6.1 for the supercells' structures, with our DFT code for their energies, our DFT code for the band edges and the permittivity, and pydefect 0.10.1 for the correction", "known_error": "Twenty-four acceptors' levels were 0.26 eV from measured ones on average, and mostly too deep; formation energies were 0.5 eV off for Schottky and Frenkel pairs, nearly all in halides, and a like calculation of neutral oxygen vacancies was 0.8 eV off. All those tests but the oxygen vacancies' had VASP's energies for the supercells, and not our DFT code's. The cells weren't relaxed again in our DFT code, which would usually change the energies only slightly. A capture's relaxation and emission peak are more sensitive to that."}, "notes": ["The remaining notes are on the crystal's structure and ground state.", "The gap of a halide in r²SCAN is typically 25 to 35% too narrow, by our tests."], "caution": "Some of these results are doubtful; see the notes after them.", "structure": {"cell": {"a": 10.964, "b": 13.302, "c": 6.084}, "sites": [["Ba", "4c", 0, 0.1117, 0.25], ["Ba", "8g", 0.2133, 0.3884, 0.25], ["Hf", "4c", 0, 0.68, 0.25], ["F", "8e", 0.1387, 0, 0], ["F", "8f", 0, 0.3976, 0.0394], ["F", "8g", 0.1621, 0.5961, 0.25], ["F", "16h", 0.1165, 0.2315, 0.5412]], "relaxed_in": "r²SCAN", "starting_structure": "a guess, made by putting other elements into another crystal's structure, and relaxing or resizing it with learned potentials"}, "values": {"host_band_gap_eV": 8.95, "stable_charges": [3, 2, 1, 0, -1], "transition_levels": [{"charges": "+3/+2", "above_valence_band_eV": 0.19, "below_conduction_band_eV": 8.76}, {"charges": "+2/+1", "above_valence_band_eV": 1.39, "below_conduction_band_eV": 7.56}, {"charges": "+1/0", "above_valence_band_eV": 2.22, "below_conduction_band_eV": 6.73}, {"charges": "0/-1", "above_valence_band_eV": 3.99, "below_conduction_band_eV": 4.96}], "formation_energy_with_fermi_level_at_valence_band_top_eV": {"+3": null, "+2": -1.66, "+1": null, "0": 1.96, "-1": 5.95}, "formation_energy_with_fermi_level_in_mid_gap_eV": 1.47, "growth_for_these_energies": {"favours_the_defect": "most", "chemical_potentials_from_elements_at_0_K_eV": {"O": -1.1, "F": -3.06}, "in_equilibrium_with": ["O₂ gas at 1000 K and 1 bar", "solid BaF₂ from the Materials Project", "solid Ba₂HfF₈ (structure by analogy)", "solid HfO₂ from the Materials Project"]}, "unpaired_electrons": {"+3": null, "+2": 1, "+1": null, "0": 1, "-1": 0}, "capture_of_a_carrier": {"charge_before": 0, "captures": "electron", "zero_phonon_line_eV": 4.96, "relaxation_energy_eV": null, "mean_phonon_energy_meV": null, "huang_rhys_factor": null, "classical_barrier_to_nonradiative_capture_eV": null, "emission_peak_if_radiative_eV": null, "emission_width_at_300_K_eV": null}}, "ground_state": {"method": "r²SCAN", "program": "our DFT code", "energy_above_hull_meV_per_atom": 4, "magnetic_order": "none"}, "notes_on_the_results": {"notes": ["Charges from +3 to −1 were calculated, in a supercell of 56 atoms whose images lie 10.6 Å apart. There, at one mean-value k-point, away from Γ, VASP relaxed 17 defect structures with PBEsol, and then, with r²SCAN, the best at each charge that the defect held. A relaxation stops, often at its first step in the second functional, once it is predicted to gain under 4 meV more in the first or 8 meV in the second, and that gain is counted. One that runs out of steps may have up to 50 meV left. The size correction (after Kumagai and Oba) uses a static permittivity of 8.1 to 13.9 by axis. Of three sites it is on the one that is lowest at a charge of −1, by 0.04 and 0.53 eV in PBEsol. Its other charges were started only there, and on another site its levels may differ. Of the four sites that F has, only three were calculated.", "Aligned by the mean electrostatic potential, HSE06's valence-band top lies 1.06 eV below r²SCAN's, and its conduction-band bottom 0.57 eV above r²SCAN's, whose gap is 7.33 eV with the supercell's settings. These values leave out spin–orbit coupling, which hardly changes the ground state's gap. Unless it is said below, a deep level stays put while those edges move, so its depth changes by that edge's shift.", "The formation energies and levels are from single points in our DFT code with r²SCAN, at the same k-point, on the structures that VASP relaxed: the perfect cell's and the defect's at charges of +3, +2, +1, 0 and −1. The elements' energies are our DFT code's too, as the chemical potentials are. The structures, the spins, the orbitals that decide which states count and the relaxation that follows a capture are VASP's. So are r²SCAN's own gap and band edges above, and the energy by which the perfect crystal traps a carrier, which therefore compares only roughly with the energies here.", "At a charge of −1, it has 1 Hf at 1.92 Å, 2 F at 2.60 Å and 1 Ba at 2.63 Å, where F had 1 Hf at 2.10 Å, 2 F at 2.50 Å and 1 Ba at 2.82 Å. At a charge of 0, with one unpaired electron and 85% of the atoms' spin on one O, it has 1 Hf at 2.10 Å, 2 F at 2.23 to 2.62 Å and 2 Ba at 2.80 to 2.90 Å, where F had 1 Hf at 2.10 Å, 2 F at 2.50 Å and 2 Ba at 2.82 to 3.10 Å, and lies 0.3 Å off the site. At a charge of +1, it has 2 F at 1.49 to 2.60 Å, 1 Hf at 2.11 Å and 1 Ba at 2.84 Å, where F had 1 Hf at 2.10 Å, 2 F at 2.50 Å and 1 Ba at 2.82 Å, and lies 0.8 Å off the site. At a charge of +2, with one unpaired electron and 66% of the atoms' spin on one O, it has 2 F at 1.42 to 2.58 Å and 1 Ba at 2.81 Å, where F had 1 Hf at 2.10 Å, 2 F at 2.50 Å and 1 Ba at 2.82 Å (of which 1 Hf is now 3.68 Å away and 1 F is now 4.19 Å away), and lies 1.7 Å off the site, and 4 F atoms have moved 1.2 to 1.5 Å off their sites. At a charge of +3, it has 3 F at 1.43 to 2.59 Å, where F had 1 Hf at 2.10 Å, 2 F at 2.50 Å and 1 Ba at 2.82 Å (of which 1 Ba is now 3.13 Å away, 1 Hf is now 3.56 Å away and 1 F is now 3.82 Å away), and lies 1.5 Å off the site, and 4 F atoms have moved 1.3 to 1.7 Å off their sites.", "These energies put the crystal 4 meV per atom above its competing phases of other formulas, which is within the functional's error, so it is taken as level with them, which narrows the chemical potentials' range or fixes them.", "At a charge of 0 the defect can capture an electron from the conduction-band bottom, which frees 4.96 eV. The energy that the atoms then give to phonons is too sensitive to the small forces that were left on the initial structure, so it isn't given, and nor is what follows from it. Any error in HSE06's gap passes into these energies. The electron is taken from its band's edge, though by this method it first traps itself in this crystal, by 1.39 eV, which would lower the zero-phonon line by as much.", "That near the valence-band top, and at so high a charge, (+3/+2) may not lie in the gap at all, given the error of the correction for the cell's size.", "F₂ and O₂ are taken as no richer than at 1000 K and 1 bar, and all else is at 0 K. With the Fermi level near enough to the valence-band top, or less than 3.00 eV below the conduction-band bottom, its energy is below zero, so it would form until it had pushed the Fermi level back.", "The size correction reaches 1.9 eV, so the energy at a charge of +3 is less sure. The level (+3/+2) lies inside r²SCAN's own valence band, and would leave the gap if it moved with that edge to HSE06's. By this method, the last hole at a charge of +3 and +2 is bound hardly more deeply, if at all, than one that traps itself in the perfect crystal, which gains 1.91 eV with its self-interaction avoided. So it may belong or pass to the host, and those charges may not be stable. Only the nearest neighbours are listed, so longer bonds may be left out. HSE06 often makes so wide a gap too narrow, by a few tenths of an eV or, in the widest, by over 2 eV, so levels may lie further from one edge or both than is given, and one just inside the true gap may be missed. The edges' error also passes into the formation energies of charged states, and of those with a shallow or localised carrier.", "With two or more holes, this defect may have a lower structure than the search found, since the atoms around it can then bond or move in more ways than were tried. So the values that this is likeliest to change aren't given, and the others are for the structures that were found."]}, "run_times": {"this_property": ["Our DFT code, r²SCAN single point (28 atoms, 24 k-points): 13 s on 4 vCPUs (AMD EPYC).", "Our DFT code, HSE06 single point with band energies (28 atoms, 3×3×3 k-mesh, bands at 1 k-point): 2.8 min on 16 vCPUs (AMD EPYC).", "Our DFT code, r²SCAN single point with band energies (28 atoms, 54 k-points, bands at 4 k-points): 26 s on 4 vCPUs (AMD EPYC).", "Our DFT code, r²SCAN DFPT Γ-point phonons, permittivity and Born charges with their ground state (28 atoms, 24 k-points, further k-points of its own for the field's response): 64 s on 16 vCPUs (AMD EPYC).", "pydefect, finite-size charge corrections, 20 runs: 2 to 3 s each on 4 vCPUs (AMD EPYC), summing to 49 s.", "Our DFT code, r²SCAN single point, 6 runs (56 atoms, 1 k-point): from 18 s to 92 s (spin-polarised) on 4 vCPUs (Intel Xeon), summing to 4.8 min.", "Its runs, timed or not, include those on the perfect crystal, and any on an element, but not those behind its hull of competing phases."]}}